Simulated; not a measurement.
{"formula": "RbGd2CuS4", "space_group": "Cmcm", "property": "refractive index and optical absorption", "method": {"name": "r²SCAN by independent particles, moved to HSE06's gap, without excitons, local fields, phonons or spin–orbit coupling", "program": "dft", "known_error": "We have no test on magnets, and in our tests on 54 other crystals with direct gaps over 1.2 eV, it missed the refractive index measured below the gap by 3% on average."}, "notes": ["In a magnet one shift for all transitions is crude, and those within an ion's own shell, which colour many such crystals, are missing. r²SCAN misplaces the f levels of Gd, so the transitions from or to them are unreliable.", "The onsets share the error of HSE06's gap. In our tests on 80 compounds of Cu or Ag, HSE06 missed the measured gap by 0.35 eV on average, and was usually too narrow.", "Coordinates of k are in the reciprocal axes of the conventional cell.", "The remaining notes are on the crystal's structure and ground state.", "The gap in r²SCAN is typically 20 to 30% too narrow, by our tests.", "r²SCAN can choose the wrong magnetic order, or give one to a crystal that really has none."], "caution": "Some of these results are doubtful; see the notes after them.", "values": {"refractive_index_at_long_wavelengths": 2.38, "electronic_permittivity": 5.67, "refractive_index_at_589_nm": 2.57, "refractive_index_at_589_nm_by_polarisation": {"along a": 2.56, "along b": 2.48, "along c": 2.66}, "birefringence_at_long_wavelengths": 0.141, "birefringence_at_589_nm": 0.178, "abbe_number": null, "onset_of_direct_absorption_at_1_per_μm_eV": 2.89, "onset_above_band_gap_eV": 0.93, "onset_of_direct_absorption_at_10_per_μm_eV": 3.31, "direct_absorption_at_589_nm_per_μm": 0.057, "efficiency_of_an_ideal_solar_cell_0.5_μm_thick_by_direct_absorption_percent": 11.1}, "structure": {"cell": {"a": 4.009, "b": 13.836, "c": 13.821}, "sites": [["Rb", "4c", 0, 0.1062, 0.25], ["Gd", "8f", 0, 0.3656, 0.0613], ["Cu", "4c", 0, 0.8339, 0.25], ["S", "4a", 0, 0, 0], ["S", "4c", 0, 0.423, 0.25], ["S", "8f", 0, 0.2601, 0.6103]], "relaxed_in": "r²SCAN", "starting_structure": "a measured one from the Crystallography Open Database"}, "ground_state": {"method": "r²SCAN", "program": "dft", "energy_above_hull_meV_per_atom": 0, "magnetic_order": "antiferromagnetic"}, "notes_on_the_results": {"notes": ["Every transition is moved up by 0.76 eV, which makes the least direct gap 2.09 eV, as in HSE06. The band gap in HSE06 is 1.96 eV, and without phonons nothing is absorbed between the two.", "The transition across r²SCAN's least direct gap, at the zone-boundary point k = (0, 1, 0), is forbidden or nearly so: its Kane energy 2|p|²/m is under 0.01 eV. The first transition at that point whose mean Kane energy is 1 eV or more lies 1.84 eV higher.", "Direct absorption that is under 1 per μm, but can still matter in a thick piece, begins at the least direct gap of 2.09 eV.", "Some polarisation reaches 1 per μm at 2.16 eV, but from 2.56 to 2.87 eV none does, and only at 2.91 eV do they all. By axis, it is first reached at 2.89 eV along a, 2.16 eV along b and 2.88 eV along c. In between, the strongest absorption falls back to 0.70 per μm, at 2.82 eV.", "Up to 9 eV, the mean ε₂, smoothed, has peaks of 7.1 at 4.3 eV, 5.9 at 5.2 eV and 6.0 at 7.1 eV.", "Light of 589 nm lies above the direct gap, so the index there is the real part of a complex one, which we haven't tested and which can change fast with the wavelength. The mean index rises by 0.1292 from 656 to 486 nm, for an Abbe number of 12.2, which doesn't count, since the crystal absorbs at or near those wavelengths.", "Sunlight (AM1.5G) offers 15.5 mA/cm² above the band gap of 1.96 eV, of which a film 500 nm thick on a mirror, with no reflection at its front, absorbs 7.4 by direct transitions. With only the radiative loss of a perfect absorber with that gap, a film's efficiency would be 11.1%.", "A weaker band lies below the main absorption, and the onset at 1 per μm may be either's."]}, "run_times": {"this_property": ["HSE06 single point with band energies (16 atoms, 24 k-points, bands at 2 k-points, spin-polarised): 84 s on 16 vCPUs (AMD EPYC).", "r²SCAN single point with independent-particle optics, 2 runs (16 atoms, 96 k-points, spin-polarised): 2.0 min (1 k-point for the optics, 72 empty bands) and 14 min (119 empty bands) on 16 vCPUs (AMD EPYC).", "Together these used 4.6 vCPU-hours."]}}